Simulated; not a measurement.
{"series": "a proton that crosses the interface in a stack of Si₃N₄ on Si(001)", "what_changes": "the site", "about": "These values are gathered from the members' own records, and the series may have further members that aren't given here. A pair of members is compared in the methods that have both. The methods disagree on it if two put it in opposite orders, each by more than any stated margin, and it's otherwise too close to tell if one is within that margin. Signs are counted likewise. A percentage is null where the mean size is within the margin. Agreement between methods doesn't show that they're right.", "quantities": [{"quantity": "the barrier from the start, in eV", "methods_and_checks": ["Plane-wave PAW DFT, with waves that fade out about a cutoff of 510 eV and end at 561, the one k-point (¼, ¼, ¼) and 0.01 eV of Gaussian smearing. A learned potential proposed each route, and r²SCAN and HSE06 each relaxed its ends and its elastic band, unless a member's note says otherwise. The other hybrids are single points on HSE06's path, and the other functionals on r²SCAN's. Each member has its own lowest route, so the partner atoms can differ, as well as what the series changes. A route has a start and an end. Each is this route's own local minimum, with the reactants or the products side by side, and their lowest form can lie well under it. Against 10 measured activation energies of H₂'s reaction with dangling bonds and of the H's loss, with zero-point terms, HSE06 was 0.35 eV off on average (16% of their size). That missed our marks, but beat predicting no change between like cases. The others' mean misses were: HISS 0.36 eV (17%), r²SCAN 0.39 eV (18%). At the Si and Ge of a channel, its barriers counted from H₂ in the gas were on average 0.33 eV too low (21%), and its energies to free an H atom 0.48 eV too high (18%). Some of the measured barriers count from H₂ dissolved in the oxide, which could move that first error by 0.1 eV (6%) either way. Those are all in Si, SiGe, SiC or SiO₂, and no other material's, passivant's or step's energy was checked."], "members": [{"member": "one of the stack's own N atoms, at N213, 2.3 Å into the amorphous Si₃N₄ from interface 2, Si(001) under Si₃N₄", "HSE06": 2.22, "HISS": 2.54, "r²SCAN": 2.16}, {"member": "one of the stack's own N atoms, at N217, 2.0 Å into the amorphous Si₃N₄ from interface 2, Si(001) under Si₃N₄", "HSE06": 2.08, "HISS": 2.33, "r²SCAN": 2.02}, {"member": "one of the stack's own N atoms, at N219, 0.1 Å into the Si from interface 1, Si(001) under Si₃N₄", "note": "In r²SCAN another route's end, with the products placed otherwise, lies 0.40 eV under this one's, so the barrier from there is that much higher.", "HSE06": 1.12, "HISS": 1.31, "r²SCAN": 1.12}], "agreement": {"margin": 0.05, "all methods": {"on_each_member's_sign": {"agree": 3, "disagree": 0}, "on_each_pair's_order": {"agree": 3, "disagree": 0}}, "HISS against HSE06": {"on_each_member's_sign": {"agree": 3, "disagree": 0}, "on_each_pair's_order": {"agree": 3, "disagree": 0}, "mean_difference": 0.253, "mean_absolute_difference_as_percent_of_the_mean_size": 14.0, "mean_absolute_difference_in_changes_between_members_as_percent_of_their_mean_size": 11.8}, "r²SCAN against HSE06": {"on_each_member's_sign": {"agree": 3, "disagree": 0}, "on_each_pair's_order": {"agree": 3, "disagree": 0}, "mean_difference": -0.04, "mean_absolute_difference_as_percent_of_the_mean_size": 2.2, "mean_absolute_difference_in_changes_between_members_as_percent_of_their_mean_size": 5.5}}}, {"quantity": "the reverse barrier, in eV", "methods_and_checks": ["Plane-wave PAW DFT, with waves that fade out about a cutoff of 510 eV and end at 561, the one k-point (¼, ¼, ¼) and 0.01 eV of Gaussian smearing. A learned potential proposed each route, and r²SCAN and HSE06 each relaxed its ends and its elastic band, unless a member's note says otherwise. The other hybrids are single points on HSE06's path, and the other functionals on r²SCAN's. Each member has its own lowest route, so the partner atoms can differ, as well as what the series changes. A route has a start and an end. Each is this route's own local minimum, with the reactants or the products side by side, and their lowest form can lie well under it. Against 10 measured activation energies of H₂'s reaction with dangling bonds and of the H's loss, with zero-point terms, HSE06 was 0.35 eV off on average (16% of their size). That missed our marks, but beat predicting no change between like cases. The others' mean misses were: HISS 0.36 eV (17%), r²SCAN 0.39 eV (18%). At the Si and Ge of a channel, its barriers counted from H₂ in the gas were on average 0.33 eV too low (21%), and its energies to free an H atom 0.48 eV too high (18%). Some of the measured barriers count from H₂ dissolved in the oxide, which could move that first error by 0.1 eV (6%) either way. Those are all in Si, SiGe, SiC or SiO₂, and no other material's, passivant's or step's energy was checked."], "members": [{"member": "one of the stack's own N atoms, at N213, 2.3 Å into the amorphous Si₃N₄ from interface 2, Si(001) under Si₃N₄", "HSE06": 2.01, "HISS": 2.24, "r²SCAN": 1.85}, {"member": "one of the stack's own N atoms, at N217, 2.0 Å into the amorphous Si₃N₄ from interface 2, Si(001) under Si₃N₄", "HSE06": 1.89, "HISS": 2.05, "r²SCAN": 1.72}, {"member": "one of the stack's own N atoms, at N219, 0.1 Å into the Si from interface 1, Si(001) under Si₃N₄", "note": "In r²SCAN another route's end, with the products placed otherwise, lies 0.40 eV under this one's, so the barrier from there is that much higher.", "HSE06": 1.3, "HISS": 1.44, "r²SCAN": 1.16}], "agreement": {"margin": 0.05, "all methods": {"on_each_member's_sign": {"agree": 3, "disagree": 0}, "on_each_pair's_order": {"agree": 3, "disagree": 0}}, "HISS against HSE06": {"on_each_member's_sign": {"agree": 3, "disagree": 0}, "on_each_pair's_order": {"agree": 3, "disagree": 0}, "mean_difference": 0.177, "mean_absolute_difference_as_percent_of_the_mean_size": 10.2, "mean_absolute_difference_in_changes_between_members_as_percent_of_their_mean_size": 12.7}, "r²SCAN against HSE06": {"on_each_member's_sign": {"agree": 3, "disagree": 0}, "on_each_pair's_order": {"agree": 3, "disagree": 0}, "mean_difference": -0.157, "mean_absolute_difference_as_percent_of_the_mean_size": 9.0, "mean_absolute_difference_in_changes_between_members_as_percent_of_their_mean_size": 4.2}}}, {"quantity": "the reaction energy, in eV", "methods_and_checks": ["Plane-wave PAW DFT, with waves that fade out about a cutoff of 510 eV and end at 561, the one k-point (¼, ¼, ¼) and 0.01 eV of Gaussian smearing. A learned potential proposed each route, and r²SCAN and HSE06 each relaxed its ends and its elastic band, unless a member's note says otherwise. The other hybrids are single points on HSE06's path, and the other functionals on r²SCAN's. Each member has its own lowest route, so the partner atoms can differ, as well as what the series changes. A route has a start and an end. Each is this route's own local minimum, with the reactants or the products side by side, and their lowest form can lie well under it. Against 10 measured activation energies of H₂'s reaction with dangling bonds and of the H's loss, with zero-point terms, HSE06 was 0.35 eV off on average (16% of their size). That missed our marks, but beat predicting no change between like cases. The others' mean misses were: HISS 0.36 eV (17%), r²SCAN 0.39 eV (18%). At the Si and Ge of a channel, its barriers counted from H₂ in the gas were on average 0.33 eV too low (21%), and its energies to free an H atom 0.48 eV too high (18%). Some of the measured barriers count from H₂ dissolved in the oxide, which could move that first error by 0.1 eV (6%) either way. Those are all in Si, SiGe, SiC or SiO₂, and no other material's, passivant's or step's energy was checked."], "members": [{"member": "one of the stack's own N atoms, at N213, 2.3 Å into the amorphous Si₃N₄ from interface 2, Si(001) under Si₃N₄", "HSE06": 0.21, "HISS": 0.3, "r²SCAN": 0.31}, {"member": "one of the stack's own N atoms, at N217, 2.0 Å into the amorphous Si₃N₄ from interface 2, Si(001) under Si₃N₄", "HSE06": 0.19, "HISS": 0.28, "r²SCAN": 0.29}, {"member": "one of the stack's own N atoms, at N219, 0.1 Å into the Si from interface 1, Si(001) under Si₃N₄", "note": "In r²SCAN another route's end, with the products placed otherwise, lies 0.40 eV under this one's, so the barrier from there is that much higher.", "HSE06": -0.18, "HISS": -0.13, "r²SCAN": -0.04}], "agreement": {"margin": 0.05, "all methods": {"on_each_member's_sign": {"agree": 2, "disagree": 0, "too_close_to_tell": 1}, "on_each_pair's_order": {"agree": 2, "disagree": 0, "too_close_to_tell": 1}}, "HISS against HSE06": {"on_each_member's_sign": {"agree": 3, "disagree": 0}, "on_each_pair's_order": {"agree": 2, "disagree": 0, "too_close_to_tell": 1}, "mean_difference": 0.0767, "mean_absolute_difference_as_percent_of_the_mean_size": 39.7, "mean_absolute_difference_in_changes_between_members_as_percent_of_their_mean_size": 10.3}, "r²SCAN against HSE06": {"on_each_member's_sign": {"agree": 2, "disagree": 0, "too_close_to_tell": 1}, "on_each_pair's_order": {"agree": 2, "disagree": 0, "too_close_to_tell": 1}, "mean_difference": 0.113, "mean_absolute_difference_as_percent_of_the_mean_size": 58.6, "mean_absolute_difference_in_changes_between_members_as_percent_of_their_mean_size": 10.3}}}]}